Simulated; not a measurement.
{"formula": "Zr4AlSi", "space_group": "P4/mcc", "property": "orbital make-up of the electronic states", "method": {"name": "r²SCAN, with Löwdin's projections of the states", "program": "our DFT code", "known_error": "In our tests on 61 crystals, our DFT code and VASP agreed within 0.05 eV on a centre and 1 point on a share nine times in ten, but another choice of orbitals often changes a share by 10 to 60% of itself, and typically moves a centre by 0.1 eV, or by 0.3 for an early metal's d and 0.7 for a metal's p."}, "notes": ["Our DFT code projects the states on free atoms' orbitals, made orthogonal by Löwdin's method, and our own script averages over energy, so counts and shares are approximate.", "A shell's centre is the mean energy of the middle 80% of its filled states, over all its element's atoms, and its marks are the means around their 10% and 90% points. Its count includes its share of the bonds, so a formally empty shell has one too.", "Energies are from the Fermi level, and states are counted down to −17 eV. A shell may have gaps between its marks, so its centre is a mean and needn't be a level. Weight in a distant band can pull a mark far out, and the centre too.", "Densities of states are of both spins, and are converged to about 5%, except beside narrow peaks and in dips. Those at the Fermi level are averaged over about 0.1 eV, so beside a steep edge they take in its tail.", "The rest of the states lies in shells that aren't named, such as most elements' outer s, or in no orbital, as between the atoms. Most metals' empty p shells aren't projected on, so their neighbours' counts and shares take in part of that weight."], "values": {"filled_shells": {"Zr 4d": {"electrons_per_atom": 3.1, "centre_eV": -1.18, "lower_mark_eV": -3.7, "upper_mark_eV": -0.3}, "Al 3p": {"electrons_per_atom": 2.4, "centre_eV": -1.93, "lower_mark_eV": -4.9, "upper_mark_eV": -0.4}, "Si 3p": {"electrons_per_atom": 3.0, "centre_eV": -2.73, "lower_mark_eV": -5.6, "upper_mark_eV": -1.0}}, "states_at_the_fermi_level_per_eV_per_atom": 0.73, "mean_states_per_eV_per_atom_in_ranges_from_the_fermi_level": {"−1.5 to 0 eV": 1.26, "−0.3 to 0 eV": 0.95, "0 to 0.3 eV": 0.58, "0 to 1.5 eV": 0.56}, "shares_at_the_fermi_level_percent": {"Zr 4d": 76, "Al 3p": 8, "Si 3p": 4, "the rest": 12}, "states_at_the_fermi_level_per_eV_per_atom_of_its_element": {"Zr 4d": 0.84, "Al 3p": 0.37, "Si 3p": 0.16}}, "structure": {"cell": {"a": 6.705, "c": 5.389}, "sites": [["Zr", "8m", 0.1601, 0.3513, 0], ["Al", "2a", 0, 0, 0.25], ["Si", "2c", 0.5, 0.5, 0.25]], "relaxed_in": "r²SCAN", "starting_structure": "a calculated one from the Alexandria database"}, "ground_state": {"method": "r²SCAN", "program": "our DFT code", "energy_above_hull_meV_per_atom": 24, "magnetic_order": "none"}, "notes_on_the_results": {"notes": ["Within 1.5 eV of the Fermi level the density of states, per eV and atom and averaged over about 0.1 eV, is highest (1.76) at −0.50 eV. It stays above half of that from −1.33 to −0.12 eV. Within 1.5 eV of the Fermi level it is lowest (0.39) at +0.55 eV."]}, "run_times": {"this_property": ["Our DFT code, r²SCAN single point with density of states (12 atoms, 252 k-points, 1,200-point k-mesh for the density of states): 24 s on 16 vCPUs (Intel Xeon)."]}}